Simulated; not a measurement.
{"film": "amorphous CaMgSi₂O₆", "gas": "H₂", "bond": "Ca–O", "reaction": "Ca–O + H₂ → Ca–H + H–O", "method": "Plane-wave PAW DFT in VASP 6.6.1, at Γ, in fixed periodic cells with one molecule and no spin. The learned potential PET-MAD, with D3(BJ), proposed paths from each bond's roomiest sides, chose the bonds that DFT repeats, and chose the optimiser's steps. r²SCAN+rVV10 converged every minimum and saddle on its own forces at 400 eV, and relaxed down both sides of each saddle. Vibrations, and the energies that an outcome or a doubt quotes, are also at those settings. The other energies are single points at those structures, at 600 eV and with harder PAW datasets for most non-metals, in r²SCAN+rVV10, r²SCAN, rev-vdW-DF2 and PBE0-D3(BJ), of which the last three may prefer other structures. The top and the products were also tried as a triplet and with opposed spins, in r²SCAN+rVV10.", "cells": "The film is modelled by 6 periodic cells, with no surface, which were chosen from 8 for a low energy, a wide gap and few dangling bonds. First the learned potential PET-MAD-S 1.6 quenched them from the melt at a median of about 70 K/ps, with springs to keep hot anions from pairing. r²SCAN, in an earlier build of our DFT code, then aged each by keeping whichever of over 100 local disturbances lowered it, and r²SCAN+rVV10 relaxed it to zero stress. This record uses 3 of them, with their atoms relaxed again in VASP.", "atoms_in_a_cell": {"Ca": 11, "Mg": 11, "O": 66, "Si": 22}, "check_against_measurements": "These reactions missed our check against the literature, which is thin, and covers only H₂O and H₂ at Si–O, Ge–O, Si–Si and Si–N. With zero-point energies, r²SCAN+rVV10's lowest energies of reaction were 0.5 to 1.6 eV under four measured enthalpies, in silica, a sodium silicate and amorphous silicon, with one sign right. That mean error of 1.1 eV, or 530% of their size, misses both our first mark of 35% and the looser 0.3 eV that replaced it. Looking afterwards, we found each measured value between our lowest and typical ones, so these quickly made cells' most strained bonds are probably weaker than those that such measurements see. Only two of three measured orders were right, as H₂ came out harder to free from silicon than from its nitride. Two barriers met their mark of 25% on average, which says little: H₂'s release from silicon was 36% too high, and SiO₂'s typical barrier for H₂O matched a value that a model only extrapolates from the growth of cracks.", "known_errors": "In 14 such reactions of small molecules, all four functionals put the top too low against CCSD(T), by 0.16 to 0.23 eV on average (12 to 18%). So their agreement doesn't bound the error, and a rate may be 10³ to 10⁴ times too high at 25 °C, though tunnelling would raise the true one. Their energies of reaction were 0.03 to 0.05 eV off (4 to 8%). At 26 bonds in films, none of them a sulphide or selenide, our second DFT code agreed in r²SCAN+rVV10 to about 0.01 eV (1 to 2%). So did a 2×2×2 mesh, but for In₂O₃ and silicon's Si–Si, where it was 0.05 to 0.08 eV higher (3 to 13%). The search can miss the molecule's lowest pose near a bond, which leaves a barrier too low. The rest is by the learned potential. In a cell twice as wide, tops moved by 0.05 eV on average (3%) and products by 0.08 eV (13%), mostly down. The choice of random bonds leaves a typical value unsure by about 0.2 eV (11% of a top, and 27% of an energy of reaction), and a lowest value depends on these cells' few most strained bonds. The search is less sure in a film with a metal. In three of six such cases, twice the effort found a top or products 0.3 to 0.4 eV lower (about half the lowest values' mean size). It moved medians by up to 0.4 eV (45% of their mean size) for H₂O, and by up to 1.9 eV (160%) for HBr in Al₂O₃, so a large molecule's typical values in a dense film mean little.", "definitions": "The molecule H–Y splits across one of the film's bonds M–X, to give M–Y and X–H. Here M is Ca, X is O, and Y is the molecule's other H. At a metal, Y usually ends among several cations, of which M is only one and needn't be the nearest, so a film's different bonds can give much the same products. Energies over the free gas include the strain of making room in a cell of fixed volume, which a surface would spare, and which can outweigh the bonds' own energies in a dense film or for a large molecule. The molecule reacts alone, inside the film. A second molecule, a surface, a charge or a radical can lower the barrier greatly. Other reactions, as where H goes to an atom that isn't bonded to M, weren't searched, and may be easier or end lower. These products too may lie lower once they have moved further apart. The top is the path's highest saddle, and the barrier counts from the lowest minimum found before it, which is usually the intact molecule near the bond or bound to M. Its way through the film to that minimum isn't included, and may be the slower step. The potential also proposed other forms of the molecule and of the products near the path's two ends, and the ways between those and the path weren't followed. The energy of reaction is that of the products' lowest form found. Where the film relaxed lower once the gas was taken away, energies count from that. Rates are for one bond, by harmonic transition-state theory, with no tunnelling or back reaction. Only the molecule, M, X and X's own H vibrate, none more softly than 60 cm⁻¹. A prefactor goes with the barrier as given, and so holds the zero-point term. The rate at 1 bar is the rate once there times the chance that a molecule is there, in equilibrium with an ideal gas, and free energies have each gas at 1 bar. The film needn't last at these temperatures.", "search": "The cells have 190 such bonds. The potential searched 24 at random, and 24 more whose tops or products were their cell's lowest in a quicker look at the rest. At the random ones it found products that didn't last at 13 and a saddle at 11. Those counts aren't DFT's. At each bond with a barrier the potential then tried eight more poses of the intact molecule, and any in which the film had moved far or settled was passed over. DFT relaxed the lowest if it looked likely to add at least 0.08 eV and a tenth to the barrier, beyond any lasting change of the film at the path's start. ", "summary_eV": {"the lowest top over the free gas": {"r²SCAN+rVV10": 0.88, "r²SCAN": 1.01, "rev-vdW-DF2": 0.99, "PBE0-D3(BJ)": 0.77, "note": "M and X stay bonded."}, "the barrier at the bond with the lowest top": {"r²SCAN+rVV10": 0.91, "r²SCAN": 0.92, "rev-vdW-DF2": 0.94, "PBE0-D3(BJ)": 0.83, "note": "M and X stay bonded."}, "the lowest energy of reaction": {"r²SCAN+rVV10": 0.69, "r²SCAN": 0.83, "rev-vdW-DF2": 0.86, "PBE0-D3(BJ)": 0.67}, "a typical top over the free gas": {"r²SCAN+rVV10": 2.43, "r²SCAN": 2.56, "rev-vdW-DF2": 2.43, "PBE0-D3(BJ)": 2.35, "note": "It's over 3 bonds. The potential found a path of this reaction's own at only 11 of 24 random bonds. M and X stay bonded at 1 of them. A doubt at one of them: With the gas taken from the path's start, the film relaxes to a form 0.12 eV over its first, so energies over the bare film may be too high by as much, and the barrier off by as much."}, "a typical barrier": {"note": "None is given at a metal, where it would mostly measure dragging a bound molecule from another cation to a crowded bond."}, "a typical energy of reaction": {"r²SCAN+rVV10": 2.17, "r²SCAN": 2.29, "rev-vdW-DF2": 2.2, "PBE0-D3(BJ)": 2.04, "note": "It's over 3 bonds. The potential found a path of this reaction's own at only 11 of 24 random bonds. M and X stay bonded at 1 of them. A doubt at one of them: With the gas taken from the path's start, the film relaxes to a form 0.12 eV over its first, so energies over the bare film may be too high by as much, and the barrier off by as much."}}, "methods_agree_on": {"the sign of the lowest energy of reaction": true, "the sign of a typical energy of reaction": true, "the order of the bonds' tops": true, "the order of their energies of reaction": false}, "bonds": [{"cell": 1, "atoms_M_and_X": [2, 44], "chosen_for": "being typical", "outcome": "The path has one saddle. The barrier counts from another minimum of the molecule's, which lies 0.33 eV under the path's start. With the rest of the film held, the reacting atoms have no unstable vibration at the top, so their softest stands in for it, and any rate is rougher.", "over_the_free_gas_and_the_bare_film_eV": {"before the top": {"r²SCAN+rVV10": 0.0, "r²SCAN": 0.11, "rev-vdW-DF2": 0.08, "PBE0-D3(BJ)": -0.05}, "top": {"r²SCAN+rVV10": 2.72, "r²SCAN": 2.86, "rev-vdW-DF2": 2.69, "PBE0-D3(BJ)": 2.61}, "products": {"r²SCAN+rVV10": 2.28, "r²SCAN": 2.4, "rev-vdW-DF2": 2.36, "PBE0-D3(BJ)": 2.09}}, "barrier_eV": {"r²SCAN+rVV10": 2.72, "r²SCAN": 2.75, "rev-vdW-DF2": 2.61, "PBE0-D3(BJ)": 2.66}, "r²SCAN+rVV10": {"zero-point_energies_to_add_eV": {"before the top": 0.13, "top": 0.17, "products": 0.2}, "bare_film": {"M's_neighbours_Å": "O 2.14, O 2.25, O 2.29, O 2.45, O 2.47", "X's_neighbours_Å": "Si 1.66, Mg 1.98, Mg 2.00, Ca 2.47", "angles_at_X_from_M_degrees": [92, 97, 117], "distances_Å": {"M–X": 2.47}, "Bader_charges": {"M": 1.63, "X": -1.63}, "gap_at_Γ_eV": {"r²SCAN+rVV10": 4.73, "PBE0-D3(BJ)": 6.69}}, "before the top": {"distances_Å": {"M–X": 2.47, "M–Y": 2.5, "Y–H": 0.75, "X–H": 3.46}, "Bader_charges": {"M": 1.62, "X": -1.63, "Y": 0.02, "H": -0.03}, "Y's_neighbours_Å": "H 0.75, Ca 2.50", "gap_at_Γ_eV": {"r²SCAN+rVV10": 4.81, "PBE0-D3(BJ)": 6.77}}, "top": {"distances_Å": {"M–X": 3.77, "M–Y": 2.06, "Y–H": 2.81, "X–H": 0.98}, "Bader_charges": {"M": 1.6, "X": -1.49, "Y": -0.68, "H": 0.64}, "other_bonds_changed": {"made": {"Ca(M)–O": 2, "Ca–O": 1, "Ca–H(Y)": 1}, "parted": {"Ca(M)–O": 1, "Mg–O": 1}}, "gap_at_Γ_eV": {"r²SCAN+rVV10": 3.01, "PBE0-D3(BJ)": 4.63}}, "products": {"distances_Å": {"M–X": 3.95, "M–Y": 2.23, "Y–H": 4.36, "X–H": 1.01}, "Bader_charges": {"M": 1.64, "X": -1.54, "Y": -0.69, "H": 0.66}, "Y's_neighbours_Å": "Ca 2.18, Ca 2.23, Ca 2.26", "other_bonds_changed": {"made": {"Ca(M)–O": 2, "Ca–H(Y)": 2}, "parted": {"Ca(M)–O": 1, "Ca–O": 1, "Mg–O": 2}}, "gap_at_Γ_eV": {"r²SCAN+rVV10": 3.54, "PBE0-D3(BJ)": 5.21}}, "atoms_about_M_at_the_top_Å": "Ca(M) 0.00 0.00 0.00; H(Y) -1.52 1.30 0.49; O -1.26 -1.67 -0.65; O 1.61 -1.37 0.89; O 0.82 -0.47 -2.26; O 0.06 0.32 2.56; O 0.93 2.26 0.90; H(H) -1.72 -1.06 2.01; O(X) -2.10 -1.16 2.90; Mg -1.74 1.02 3.29; Ca -1.52 3.47 1.09; O -0.01 -2.98 2.92; O -2.95 2.10 2.28; O -3.74 2.46 -0.23; Si -1.34 -2.59 3.68; Si -4.21 1.94 1.30; Mg -3.95 -2.15 2.70; O -0.80 -2.08 5.16; O -2.72 -3.43 3.69", "rates": {"25 °C": {"log10_prefactor_per_s": 11.5, "log10_rate_once_there_per_s": -34.4, "log10_rate_at_1_bar_per_s": -41.4, "its_range_over_the_methods": [-43.8, -39.5], "free_energy_of_reaction_eV": 2.78}, "400 °C": {"log10_prefactor_per_s": 11.8, "log10_rate_once_there_per_s": -8.6, "log10_rate_at_1_bar_per_s": -14.7, "its_range_over_the_methods": [-15.8, -13.9], "free_energy_of_reaction_eV": 3.26}, "900 °C": {"log10_prefactor_per_s": 11.8, "log10_rate_once_there_per_s": 0.1, "log10_rate_at_1_bar_per_s": -5.7, "its_range_over_the_methods": [-6.3, -5.2], "free_energy_of_reaction_eV": 3.91}}}, "doubts": ["Some of these results are doubtful; see the notes after them."], "notes_on_the_results": {"doubts": ["With the gas taken from the path's start, the film relaxes to a form 0.12 eV over its first, so energies over the bare film may be too high by as much, and the barrier off by as much."]}}, {"cell": 1, "atoms_M_and_X": [5, 74], "chosen_for": "low products", "outcome": "The path has one saddle. The barrier counts from another minimum of the molecule's, which lies 0.15 eV under the path's start. The molecule rests on another atom than M, and the barrier includes its move from there, where it may split more easily.", "over_the_free_gas_and_the_bare_film_eV": {"before the top": {"r²SCAN+rVV10": 0.18, "r²SCAN": 0.28, "rev-vdW-DF2": 0.34, "PBE0-D3(BJ)": 0.17}, "top": {"r²SCAN+rVV10": 1.14, "r²SCAN": 1.27, "rev-vdW-DF2": 1.34, "PBE0-D3(BJ)": 1.1}, "products": {"r²SCAN+rVV10": 0.69, "r²SCAN": 0.83, "rev-vdW-DF2": 0.86, "PBE0-D3(BJ)": 0.67}}, "barrier_eV": {"r²SCAN+rVV10": 0.96, "r²SCAN": 0.98, "rev-vdW-DF2": 1.0, "PBE0-D3(BJ)": 0.94}, "r²SCAN+rVV10": {"zero-point_energies_to_add_eV": {"before the top": 0.15, "top": 0.18, "products": 0.22}, "top's_imaginary_wavenumber_with_the_rest_of_the_film_held_per_cm": 312, "bare_film": {"M's_neighbours_Å": "O 2.23, O 2.28, O 2.38, O 2.45, O 2.77", "X's_neighbours_Å": "Si 1.62, Mg 1.91, Ca 2.45", "angles_at_X_from_M_degrees": [98, 137], "distances_Å": {"M–X": 2.45}, "Bader_charges": {"M": 1.66, "X": -1.62}, "gap_at_Γ_eV": {"r²SCAN+rVV10": 4.73, "PBE0-D3(BJ)": 6.69}}, "before the top": {"distances_Å": {"M–X": 2.42, "M–Y": 3.54, "Y–H": 0.75, "X–H": 5.7}, "Bader_charges": {"M": 1.65, "X": -1.62, "Y": -0.06, "H": 0.04}, "Y's_neighbours_Å": "H 0.75, Ca 2.63", "other_bonds_changed": {"made": {"Ca–O": 1, "Ca(M)–O": 1}, "parted": {"Ca–O": 2, "Mg–O": 1}}, "gap_at_Γ_eV": {"r²SCAN+rVV10": 4.64, "PBE0-D3(BJ)": 6.6}}, "top": {"distances_Å": {"M–X": 3.46, "M–Y": 2.2, "Y–H": 1.56, "X–H": 1.0}, "Bader_charges": {"M": 1.61, "X": -1.48, "Y": -0.7, "H": 0.57}, "other_bonds_changed": {"made": {"Ca–O": 2, "Ca(M)–O": 1}, "parted": {"Ca–O": 2, "Mg–O": 1}}, "gap_at_Γ_eV": {"r²SCAN+rVV10": 4.38, "PBE0-D3(BJ)": 6.12}}, "products": {"distances_Å": {"M–X": 3.27, "M–Y": 2.22, "Y–H": 2.89, "X–H": 0.98}, "Bader_charges": {"M": 1.62, "X": -1.53, "Y": -0.74, "H": 0.68}, "Y's_neighbours_Å": "Mg 2.03, Ca 2.22, Ca 2.47", "other_bonds_changed": {"made": {"Ca–O": 2, "Ca(M)–O": 1, "Mg–H(Y)": 1}, "parted": {"Ca–O": 2, "Mg–O": 1}}, "gap_at_Γ_eV": {"r²SCAN+rVV10": 3.99, "PBE0-D3(BJ)": 5.73}}, "atoms_about_M_at_the_top_Å": "Ca(M) 0.00 0.00 0.00; O -1.31 1.60 0.73; H(Y) -0.39 -2.17 0.07; O -1.54 0.09 -1.76; O 1.55 0.02 -1.76; H(H) 0.98 -2.22 -0.66; O 0.56 2.29 -0.94; O 1.83 -1.18 1.57; Si 1.60 1.61 -1.94; O(X) 1.68 -2.92 -0.79; Mg 1.18 -3.24 1.13; O -2.65 -2.04 1.80; Ca -2.67 -2.94 -0.83; O 4.05 -1.24 -0.05; O 0.87 -2.77 -3.23; Si 1.07 -3.84 -2.04; O -0.46 -4.38 -1.65; O -1.87 -4.63 0.62; O 2.93 -3.92 1.64; O 0.73 -5.32 0.50; O 2.18 -4.95 -2.25; Ca 3.12 -5.40 -0.06", "rates": {"25 °C": {"log10_prefactor_per_s": 12.0, "log10_rate_once_there_per_s": -4.3, "log10_rate_at_1_bar_per_s": -14.8, "its_range_over_the_methods": [-18.2, -14.2], "free_energy_of_reaction_eV": 1.22}, "400 °C": {"log10_prefactor_per_s": 12.1, "log10_rate_once_there_per_s": 4.9, "log10_rate_at_1_bar_per_s": -3.1, "its_range_over_the_methods": [-4.6, -2.8], "free_energy_of_reaction_eV": 1.72}, "900 °C": {"log10_prefactor_per_s": 12.0, "log10_rate_once_there_per_s": 7.9, "log10_rate_at_1_bar_per_s": 0.9, "its_range_over_the_methods": [0.0, 1.0], "free_energy_of_reaction_eV": 2.39}}}}, {"cell": 1, "atoms_M_and_X": [8, 70], "chosen_for": "being typical", "outcome": "The path has one saddle. The barrier counts from another minimum of the molecule's, which lies 0.36 eV under the path's start. That minimum was found close by in another search, which may not be among these runs. The molecule rests on another atom than M, and the barrier includes its move from there, where it may split more easily. With the rest of the film held, the reacting atoms have no unstable vibration at the top, so their softest stands in for it, and any rate is rougher.", "over_the_free_gas_and_the_bare_film_eV": {"before the top": {"r²SCAN+rVV10": 0.18, "r²SCAN": 0.28, "rev-vdW-DF2": 0.34, "PBE0-D3(BJ)": 0.17}, "top": {"r²SCAN+rVV10": 2.05, "r²SCAN": 2.16, "rev-vdW-DF2": 2.04, "PBE0-D3(BJ)": 1.99}, "products": {"r²SCAN+rVV10": 1.94, "r²SCAN": 2.05, "rev-vdW-DF2": 1.96, "PBE0-D3(BJ)": 1.84}}, "barrier_eV": {"r²SCAN+rVV10": 1.87, "r²SCAN": 1.88, "rev-vdW-DF2": 1.71, "PBE0-D3(BJ)": 1.82}, "r²SCAN+rVV10": {"zero-point_energies_to_add_eV": {"before the top": 0.15, "top": 0.16, "products": 0.22}, "bare_film": {"M's_neighbours_Å": "O 2.33, O 2.33, O 2.37, O 2.49, O 2.63, O 2.64, O 2.64, O 2.88", "X's_neighbours_Å": "Si 1.63, Mg 2.18, Ca 2.33, Ca 2.55", "angles_at_X_from_M_degrees": [84, 91, 140], "distances_Å": {"M–X": 2.33}, "Bader_charges": {"M": 1.64, "X": -1.61}, "gap_at_Γ_eV": {"r²SCAN+rVV10": 4.73, "PBE0-D3(BJ)": 6.69}}, "before the top": {"distances_Å": {"M–X": 2.35, "M–Y": 5.09, "Y–H": 0.75, "X–H": 4.74}, "Bader_charges": {"M": 1.64, "X": -1.6, "Y": -0.06, "H": 0.04}, "Y's_neighbours_Å": "H 0.75, Ca 2.63", "other_bonds_changed": {"made": {"Ca–O": 2}, "parted": {"Ca–O": 2, "Mg–O": 1}}, "gap_at_Γ_eV": {"r²SCAN+rVV10": 4.64, "PBE0-D3(BJ)": 6.6}}, "top": {"distances_Å": {"M–X": 3.24, "M–Y": 2.11, "Y–H": 1.0, "X–H": 1.15}, "Bader_charges": {"M": 1.63, "X": -1.49, "Y": -0.54, "H": 0.45}, "other_bonds_changed": {"made": {"Ca–O(X)": 1, "Ca–H(Y)": 1}, "parted": {"Ca–O(X)": 1, "Mg–O(X)": 1}}, "gap_at_Γ_eV": {"r²SCAN+rVV10": 4.41, "PBE0-D3(BJ)": 6.18}}, "products": {"distances_Å": {"M–X": 3.33, "M–Y": 2.11, "Y–H": 1.12, "X–H": 1.05}, "Bader_charges": {"M": 1.63, "X": -1.5, "Y": -0.62, "H": 0.54}, "Y's_neighbours_Å": "Mg 2.05, Ca 2.11, Ca 2.18", "other_bonds_changed": {"made": {"Ca–O(X)": 1, "Ca–H(Y)": 1}, "parted": {"Ca–O": 1, "Ca–O(X)": 1, "Mg–O(X)": 1}}, "gap_at_Γ_eV": {"r²SCAN+rVV10": 4.4, "PBE0-D3(BJ)": 6.18}}, "atoms_about_M_at_the_top_Å": "Ca(M) 0.00 0.00 0.00; H(Y) -0.52 -1.22 -1.64; O 1.21 -1.97 0.09; O 0.91 2.16 -0.20; H(H) -1.43 -1.45 -1.31; O -1.16 1.43 -1.86; O 0.35 1.32 2.26; O -1.01 -1.73 1.72; O 1.46 -0.04 -2.24; O -2.54 0.26 1.14; O(X) -2.54 -1.68 -1.10; Mg -0.47 -3.19 0.34; Mg 0.13 1.12 -3.39; Ca 0.92 -2.22 -2.75; O -3.09 -0.09 -3.07; O -0.06 -4.05 -1.64; Si -3.10 -1.69 -2.64; O -2.38 -3.92 0.42; O -2.14 -2.47 -3.72; Ca -4.49 -2.38 0.09; O -4.57 -2.32 -2.36", "rates": {"25 °C": {"log10_prefactor_per_s": 12.3, "log10_rate_once_there_per_s": -19.3, "log10_rate_at_1_bar_per_s": -29.8, "its_range_over_the_methods": [-31.7, -28.9], "free_energy_of_reaction_eV": 2.47}, "400 °C": {"log10_prefactor_per_s": 12.2, "log10_rate_once_there_per_s": -1.8, "log10_rate_at_1_bar_per_s": -9.8, "its_range_over_the_methods": [-10.6, -9.4], "free_energy_of_reaction_eV": 2.97}, "900 °C": {"log10_prefactor_per_s": 12.1, "log10_rate_once_there_per_s": 4.1, "log10_rate_at_1_bar_per_s": -3.0, "its_range_over_the_methods": [-3.5, -2.8], "free_energy_of_reaction_eV": 3.66}}}}, {"cell": 1, "atoms_M_and_X": [11, 82], "chosen_for": "being typical", "no_result": "r²SCAN+rVV10 gave no result here. The products fell back."}, {"cell": 2, "atoms_M_and_X": [2, 54], "chosen_for": "a low top", "outcome": "The path has one saddle. The barrier counts from another minimum of the molecule's, which lies 0.23 eV under the path's start. M and X stay bonded in the products.", "over_the_free_gas_and_the_bare_film_eV": {"before the top": {"r²SCAN+rVV10": 0.0, "r²SCAN": 0.13, "rev-vdW-DF2": 0.07, "PBE0-D3(BJ)": 0.03}, "top": {"r²SCAN+rVV10": 1.13, "r²SCAN": 1.26, "rev-vdW-DF2": 1.24, "PBE0-D3(BJ)": 1.06}, "products": {"r²SCAN+rVV10": 0.77, "r²SCAN": 0.89, "rev-vdW-DF2": 0.86, "PBE0-D3(BJ)": 0.66}}, "barrier_eV": {"r²SCAN+rVV10": 1.13, "r²SCAN": 1.13, "rev-vdW-DF2": 1.18, "PBE0-D3(BJ)": 1.04}, "r²SCAN+rVV10": {"zero-point_energies_to_add_eV": {"before the top": 0.14, "top": 0.14, "products": 0.2}, "top's_imaginary_wavenumber_with_the_rest_of_the_film_held_per_cm": 273, "bare_film": {"M's_neighbours_Å": "O 2.24, O 2.25, O 2.30, O 2.36, O 2.44", "X's_neighbours_Å": "Si 1.60, Mg 1.90, Ca 2.24", "angles_at_X_from_M_degrees": [99, 107], "distances_Å": {"M–X": 2.24}, "Bader_charges": {"M": 1.61, "X": -1.6}, "gap_at_Γ_eV": {"r²SCAN+rVV10": 4.63, "PBE0-D3(BJ)": 6.59}}, "before the top": {"distances_Å": {"M–X": 2.27, "M–Y": 5.88, "Y–H": 0.76, "X–H": 3.69}, "Bader_charges": {"M": 1.61, "X": -1.6, "Y": -0.07, "H": 0.05}, "Y's_neighbours_Å": "H 0.76", "other_bonds_changed": {"made": {"Ca–O": 1}}, "gap_at_Γ_eV": {"r²SCAN+rVV10": 4.71, "PBE0-D3(BJ)": 6.67}}, "top": {"distances_Å": {"M–X": 2.47, "M–Y": 2.16, "Y–H": 1.37, "X–H": 1.05}, "Bader_charges": {"M": 1.58, "X": -1.51, "Y": -0.62, "H": 0.57}, "other_bonds_changed": {"made": {"Ca–H(Y)": 1}}, "gap_at_Γ_eV": {"r²SCAN+rVV10": 4.16, "PBE0-D3(BJ)": 5.85}}, "products": {"distances_Å": {"M–X": 2.43, "M–Y": 2.17, "Y–H": 2.97, "X–H": 1.0}, "Bader_charges": {"M": 1.58, "X": -1.56, "Y": -0.69, "H": 0.69}, "Y's_neighbours_Å": "Ca 2.17, Ca 2.30, Ca 2.35", "other_bonds_changed": {"made": {"Ca–H(Y)": 2}}, "gap_at_Γ_eV": {"r²SCAN+rVV10": 3.71, "PBE0-D3(BJ)": 5.39}}, "atoms_about_M_at_the_top_Å": "Ca(M) 0.00 0.00 0.00; H(Y) 0.44 -1.81 -1.09; O -0.31 0.97 -2.01; H(H) 0.86 -2.11 0.18; O 0.06 0.23 2.28; O -1.77 -1.51 0.38; O(X) 1.47 -1.74 0.95; O 2.40 0.05 -0.69; Si 2.80 -1.33 0.04; Ca 1.80 -0.01 -2.94; Mg 1.24 -1.46 2.89; Ca -1.36 -3.05 -1.44; O 3.36 -2.58 -0.74; O 3.97 -1.13 1.18; O 0.64 -4.02 1.82; O 1.26 -3.66 -2.62", "rates": {"25 °C": {"log10_prefactor_per_s": 12.7, "log10_rate_once_there_per_s": -6.4, "log10_rate_at_1_bar_per_s": -13.9, "its_range_over_the_methods": [-16.0, -12.7], "free_energy_of_reaction_eV": 1.28}, "400 °C": {"log10_prefactor_per_s": 12.5, "log10_rate_once_there_per_s": 4.0, "log10_rate_at_1_bar_per_s": -2.6, "its_range_over_the_methods": [-3.5, -2.0], "free_energy_of_reaction_eV": 1.79}, "900 °C": {"log10_prefactor_per_s": 12.3, "log10_rate_once_there_per_s": 7.5, "log10_rate_at_1_bar_per_s": 1.3, "its_range_over_the_methods": [0.8, 1.6], "free_energy_of_reaction_eV": 2.48}}}}, {"cell": 3, "atoms_M_and_X": [4, 65], "chosen_for": "a low top", "outcome": "The path has one saddle. M and X stay bonded in the products.", "over_the_free_gas_and_the_bare_film_eV": {"before the top": {"r²SCAN+rVV10": -0.02, "r²SCAN": 0.09, "rev-vdW-DF2": 0.05, "PBE0-D3(BJ)": -0.07}, "top": {"r²SCAN+rVV10": 0.88, "r²SCAN": 1.01, "rev-vdW-DF2": 0.99, "PBE0-D3(BJ)": 0.77}, "products": {"r²SCAN+rVV10": 0.83, "r²SCAN": 0.95, "rev-vdW-DF2": 0.93, "PBE0-D3(BJ)": 0.69}}, "barrier_eV": {"r²SCAN+rVV10": 0.91, "r²SCAN": 0.92, "rev-vdW-DF2": 0.94, "PBE0-D3(BJ)": 0.83}, "r²SCAN+rVV10": {"zero-point_energies_to_add_eV": {"before the top": 0.14, "top": 0.16, "products": 0.17}, "top's_imaginary_wavenumber_with_the_rest_of_the_film_held_per_cm": 123, "bare_film": {"M's_neighbours_Å": "O 2.26, O 2.31, O 2.36, O 2.52, O 2.58, O 2.60", "X's_neighbours_Å": "Si 1.62, Ca 2.19, Ca 2.31", "angles_at_X_from_M_degrees": [108, 132], "distances_Å": {"M–X": 2.31}, "Bader_charges": {"M": 1.66, "X": -1.56}, "gap_at_Γ_eV": {"r²SCAN+rVV10": 4.42, "PBE0-D3(BJ)": 6.39}}, "before the top": {"distances_Å": {"M–X": 2.32, "M–Y": 2.91, "Y–H": 0.75, "X–H": 2.03}, "Bader_charges": {"M": 1.66, "X": -1.56, "Y": -0.05, "H": 0.02}, "Y's_neighbours_Å": "H 0.75", "gap_at_Γ_eV": {"r²SCAN+rVV10": 4.5, "PBE0-D3(BJ)": 6.47}}, "top": {"distances_Å": {"M–X": 2.53, "M–Y": 2.4, "Y–H": 1.75, "X–H": 1.0}, "Bader_charges": {"M": 1.64, "X": -1.53, "Y": -0.73, "H": 0.67}, "other_bonds_changed": {"made": {"Mg–H(Y)": 1}}, "gap_at_Γ_eV": {"r²SCAN+rVV10": 3.71, "PBE0-D3(BJ)": 5.39}}, "products": {"distances_Å": {"M–X": 2.48, "M–Y": 2.27, "Y–H": 2.26, "X–H": 1.06}, "Bader_charges": {"M": 1.63, "X": -1.54, "Y": -0.74, "H": 0.66}, "Y's_neighbours_Å": "Mg 1.94, Ca 2.27", "other_bonds_changed": {"made": {"Mg–H(Y)": 1}}, "gap_at_Γ_eV": {"r²SCAN+rVV10": 3.68, "PBE0-D3(BJ)": 5.36}}, "atoms_about_M_at_the_top_Å": "Ca(M) 0.00 0.00 0.00; O 1.99 -0.92 0.41; O -1.87 1.11 0.87; H(Y) 1.74 1.63 -0.25; O 0.61 0.67 2.25; O(X) 0.29 1.26 -2.17; H(H) 1.23 1.41 -1.90; O -1.30 -2.36 0.22; O -0.18 -1.07 -2.57; Mg 2.49 0.50 1.81; Si -0.04 0.28 -3.50; Mg 3.60 1.92 -0.71; Ca -1.02 2.99 -2.83; O 2.86 1.50 -2.84; O -1.49 0.89 -3.97; O 3.79 1.91 1.41; O 1.01 0.16 -4.68; O 1.17 3.64 -3.50; Si 2.69 3.08 -3.19", "rates": {"25 °C": {"log10_prefactor_per_s": 12.0, "log10_rate_once_there_per_s": -3.3, "log10_rate_at_1_bar_per_s": -10.3, "its_range_over_the_methods": [-12.4, -8.3], "free_energy_of_reaction_eV": 1.31}, "400 °C": {"log10_prefactor_per_s": 12.0, "log10_rate_once_there_per_s": 5.2, "log10_rate_at_1_bar_per_s": -1.1, "its_range_over_the_methods": [-2.0, -0.2], "free_energy_of_reaction_eV": 1.82}, "900 °C": {"log10_prefactor_per_s": 12.0, "log10_rate_once_there_per_s": 8.1, "log10_rate_at_1_bar_per_s": 2.1, "its_range_over_the_methods": [1.5, 2.6], "free_energy_of_reaction_eV": 2.51}}}}, {"cell": 3, "atoms_M_and_X": [4, 72], "chosen_for": "being typical", "outcome": "The path has one saddle. M and X stay bonded in the products.", "over_the_free_gas_and_the_bare_film_eV": {"before the top": {"r²SCAN+rVV10": -0.02, "r²SCAN": 0.09, "rev-vdW-DF2": 0.05, "PBE0-D3(BJ)": -0.06}, "top": {"r²SCAN+rVV10": 2.53, "r²SCAN": 2.67, "rev-vdW-DF2": 2.56, "PBE0-D3(BJ)": 2.46}, "products": {"r²SCAN+rVV10": 2.28, "r²SCAN": 2.41, "rev-vdW-DF2": 2.29, "PBE0-D3(BJ)": 2.2}}, "barrier_eV": {"r²SCAN+rVV10": 2.56, "r²SCAN": 2.58, "rev-vdW-DF2": 2.51, "PBE0-D3(BJ)": 2.52}, "r²SCAN+rVV10": {"zero-point_energies_to_add_eV": {"before the top": 0.14, "top": 0.15, "products": 0.21}, "top's_imaginary_wavenumber_with_the_rest_of_the_film_held_per_cm": 90, "bare_film": {"M's_neighbours_Å": "O 2.26, O 2.31, O 2.36, O 2.52, O 2.58, O 2.60", "X's_neighbours_Å": "Si 1.59, Mg 1.96, Ca 2.36", "angles_at_X_from_M_degrees": [104, 129], "distances_Å": {"M–X": 2.36}, "Bader_charges": {"M": 1.66, "X": -1.61}, "gap_at_Γ_eV": {"r²SCAN+rVV10": 4.42, "PBE0-D3(BJ)": 6.39}}, "before the top": {"distances_Å": {"M–X": 2.36, "M–Y": 2.67, "Y–H": 0.75, "X–H": 3.7}, "Bader_charges": {"M": 1.66, "X": -1.61, "Y": 0.02, "H": -0.05}, "Y's_neighbours_Å": "H 0.75", "gap_at_Γ_eV": {"r²SCAN+rVV10": 4.5, "PBE0-D3(BJ)": 6.47}}, "top": {"distances_Å": {"M–X": 2.6, "M–Y": 2.23, "Y–H": 2.01, "X–H": 1.01}, "Bader_charges": {"M": 1.6, "X": -1.53, "Y": -0.71, "H": 0.66}, "gap_at_Γ_eV": {"r²SCAN+rVV10": 3.33, "PBE0-D3(BJ)": 4.96}}, "products": {"distances_Å": {"M–X": 2.72, "M–Y": 2.22, "Y–H": 3.26, "X–H": 1.01}, "Bader_charges": {"M": 1.61, "X": -1.53, "Y": -0.74, "H": 0.67}, "Y's_neighbours_Å": "Mg 1.95, Mg 2.11, Ca 2.22", "other_bonds_changed": {"made": {"Mg–H(Y)": 1}}, "gap_at_Γ_eV": {"r²SCAN+rVV10": 3.55, "PBE0-D3(BJ)": 5.24}}, "atoms_about_M_at_the_top_Å": "Ca(M) 0.00 0.00 0.00; O 1.93 -0.73 0.77; H(Y) 1.05 1.83 0.73; O 0.20 1.38 -1.78; O -0.22 -0.99 -2.19; H(H) -0.83 1.83 1.47; O(X) -1.73 1.42 1.32; O -1.33 -2.17 0.70; O 0.39 0.66 2.92; Mg 2.19 0.72 2.17; Mg -2.10 0.24 3.05; Si -2.81 2.56 0.73; O -1.93 3.52 -0.23; Mg 3.61 2.04 -0.34; O -3.90 1.72 -0.09; Si 0.00 1.90 3.88; O -0.40 3.20 2.95; O 3.62 2.05 1.75; O -4.03 0.41 2.89; O 2.08 3.99 2.39; O -3.38 3.60 1.83", "rates": {"25 °C": {"log10_prefactor_per_s": 12.2, "log10_rate_once_there_per_s": -31.0, "log10_rate_at_1_bar_per_s": -38.0, "its_range_over_the_methods": [-40.3, -36.8], "free_energy_of_reaction_eV": 2.8}, "400 °C": {"log10_prefactor_per_s": 12.1, "log10_rate_once_there_per_s": -7.0, "log10_rate_at_1_bar_per_s": -13.4, "its_range_over_the_methods": [-14.4, -12.8], "free_energy_of_reaction_eV": 3.31}, "900 °C": {"log10_prefactor_per_s": 12.0, "log10_rate_once_there_per_s": 1.0, "log10_rate_at_1_bar_per_s": -5.0, "its_range_over_the_methods": [-5.6, -4.7], "free_energy_of_reaction_eV": 3.99}}}}], "run_times": ["r²SCAN+rVV10 relaxation of the film alone, in VASP, 3 runs (110 atoms): 243 to 399 s each on 16 vCPUs (Intel Xeon).", "a search for the reaction's paths with the learned potential PET-MAD and D3(BJ), 3 runs (112 atoms): 5,368 to 11,247 s each on 8 vCPUs (AMD EPYC, Intel Xeon).", "r²SCAN+rVV10 search for the saddle and its two sides, in VASP, with the learned potential PET-MAD choosing the steps, 7 runs (112 atoms): 1,461 to 8,154 s each on 16 vCPUs (AMD EPYC, Intel Xeon).", "r²SCAN+rVV10 relaxation of the products, in VASP, with the learned potential PET-MAD choosing the steps, 7 runs (112 atoms): 196 to 1,235 s each on 16 vCPUs (AMD EPYC, Intel Xeon).", "r²SCAN+rVV10 relaxation of the film once the gas is taken out, in VASP, with the learned potential PET-MAD choosing the steps, 6 runs (110 atoms): 369 to 574 s each on 16 vCPUs (AMD EPYC, Intel Xeon).", "a search for the molecule's other poses with the learned potential PET-MAD and D3(BJ), 6 runs (112 atoms): 79 to 147 s each on 4 vCPUs (AMD EPYC).", "single points in r²SCAN+rVV10, then rev-vdW-DF2, then r²SCAN, then PBE0-D3(BJ), in VASP, 21 runs (2 to 112 atoms): 162 to 3,152 s each on 16 vCPUs (AMD EPYC, Intel Xeon).", "r²SCAN+rVV10 vibrations of the reacting atoms, by finite differences, in VASP, 24 runs (110 to 112 atoms): 753 to 3,466 s each on 16 vCPUs (AMD EPYC, Intel Xeon).", "r²SCAN+rVV10 single points with no spin, opposed spins and as a triplet, in VASP, 12 runs (112 atoms): 540 to 2,051 s each on 16 vCPUs (AMD EPYC, Intel Xeon).", "r²SCAN+rVV10 relaxation and vibrations of the free gas, in VASP (2 atoms): 198 s on 16 vCPUs (AMD EPYC)."]}